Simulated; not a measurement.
{"formula": "AgPH2Se2", "space_group": "C2/m", "property": "spin–orbit splittings at the band edges", "method": {"name": "r²SCAN with spin–orbit coupling", "program": "dft", "known_error": "In our tests on 11 semiconductors with no atom heavier than tellurium, r²SCAN's split-off energies were typically 5% under the measured ones (in Carrier and Wei, arXiv:cond-mat/0403409), while its gaps are usually too narrow, and its spin splittings have had only one test against measurement (Sakano et al., arXiv:1205.3005)."}, "notes": ["The bands, and so the gap, were made self-consistent with spin–orbit coupling, with no atom moved.", "The crystal has an inversion, which with time reversal keeps every level twofold, so no band's spins are split.", "Coordinates of k are in the reciprocal axes of the conventional cell.", "The remaining notes are on the crystal's structure and ground state.", "r²SCAN+rVV10 puts Cu's and Ag's filled d levels too high, so such a compound's gap is typically 0.6 to 1.1 eV too narrow, and can close."], "structure": {"cell": {"a": 10.591, "b": 7.103, "c": 6.458, "beta": 113.51}, "sites": [["Ag", "4g", 0, 0.2349, 0], ["P", "4i", 0.202, 0, 0.7143], ["H", "8j", 0.1248, 0.1564, 0.5941], ["Se", "4i", 0.2105, 0, 0.0579], ["Se", "4i", 0.3959, 0, 0.6701]], "relaxed_in": "r²SCAN+rVV10", "starting_structure": "a calculated one, made by putting other elements into a structure from the Materials Project or the Crystallography Open Database and relaxing it with the learned potential PET-OMat"}, "values": {"r²SCAN_gap_without_the_coupling_eV": 1.55, "r²SCAN_gap_with_the_coupling_eV": 1.55, "valence_top_at": "near k = (0.83, 0, −0.5)", "conduction_bottom_at": "near k = (1.03, 0.01, −0.39)", "valence_spin_splitting_meV": 0, "valence_spin_splitting_coefficient_α_eV_Å": 0, "conduction_spin_splitting_meV": 0, "conduction_spin_splitting_coefficient_α_eV_Å": 0}, "ground_state": {"method": "r²SCAN+rVV10", "program": "dft", "energy_above_hull_meV_per_atom": 0, "magnetic_order": "none"}, "notes_on_the_results": {"notes": ["Without the coupling, neither edge is a threefold level that lies clear of the other bands, so no split-off energy is given."]}, "run_times": {"this_property": ["r²SCAN single point, 2 runs (12 atoms): 8 s (48 k-points) and 15 s (180 k-points) on 4 vCPUs.", "r²SCAN single point with band energies (12 atoms, 48 k-points, bands at 98 k-points): 8 s on 16 vCPUs (AMD EPYC).", "r²SCAN single point with band energies, 2 runs (12 atoms, 48 k-points): 10 s (bands at 28 k-points) and 15 s (bands at 60 k-points) on 4 vCPUs.", "r²SCAN+SOC single point with band energies (12 atoms, 48 k-points, with a search for the band edges over many further k-points): 13 s on 16 vCPUs (AMD EPYC).", "Together these used 8.8 vCPU-minutes."]}}